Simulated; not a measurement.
{"formula": "Ca2Cu4Zn3Ga", "space_group": "P-4m2", "property": "electric field gradients and quadrupole couplings", "method": {"name": "r²SCAN", "program": "dft", "known_error": "In our tests on 74 crystals, 83 quadrupole couplings of various elements lay typically 10% from the measured ones, and within 25% four times in five, though small ones can be far off."}, "notes": ["The gradients are for atoms at rest. Vzz is the tensor's principal value of largest size. A coupling is the size of eQVzz/h, for the isotope's tabulated quadrupole moment Q (Stone, IAEA, INDC(NDS)-0833, 2021). A site's number counts its element's sites in the structure's order."], "caution": "Some of these results are doubtful; see the notes after them.", "values": {"sites": {"Ca": {"Vzz_1e21_V_per_m2": 0.79, "asymmetry": 0.26, "isotope": "43Ca", "quadrupole_coupling_size_MHz": 0.776, "highest_NQR_line_MHz": 0.165}, "Cu1": {"Vzz_1e21_V_per_m2": 2.2, "asymmetry": 0.0, "Vzz_axis": "along c", "isotope": "63Cu", "quadrupole_coupling_size_MHz": 11.7, "highest_NQR_line_MHz": 5.85}, "Cu2": {"Vzz_1e21_V_per_m2": 1.82, "asymmetry": 0.0, "Vzz_axis": "along c", "isotope": "63Cu", "quadrupole_coupling_size_MHz": 9.71, "highest_NQR_line_MHz": 4.85}, "Cu3": {"Vzz_1e21_V_per_m2": 1.28, "asymmetry": 0.16, "Vzz_axis": "at right angles to c", "isotope": "63Cu", "quadrupole_coupling_size_MHz": 6.8, "highest_NQR_line_MHz": 3.42}, "Zn1": {"Vzz_1e21_V_per_m2": 1.09, "asymmetry": 0.0, "isotope": "67Zn", "quadrupole_coupling_size_MHz": 3.22, "highest_NQR_line_MHz": 0.965}, "Zn2": {"Vzz_1e21_V_per_m2": -2.18, "asymmetry": 0.16, "isotope": "67Zn", "quadrupole_coupling_size_MHz": 6.43, "highest_NQR_line_MHz": 1.92}, "Ga": {"Vzz_1e21_V_per_m2": -2.18, "asymmetry": 0.0, "isotope": "69Ga", "quadrupole_coupling_size_MHz": 9.0, "highest_NQR_line_MHz": 4.5}}}, "structure": {"cell": {"a": 4.149, "c": 10.076}, "sites": [["Ca", "2g", 0, 0.5, 0.2483], ["Cu", "1a", 0, 0, 0], ["Cu", "1b", 0.5, 0.5, 0], ["Cu", "2g", 0, 0.5, 0.6328], ["Zn", "1c", 0.5, 0.5, 0.5], ["Zn", "2g", 0, 0.5, 0.8726], ["Ga", "1d", 0, 0, 0.5]], "relaxed_in": "r²SCAN", "starting_structure": "a calculated one from the Alexandria database"}, "ground_state": {"method": "r²SCAN", "program": "dft", "energy_above_hull_meV_per_atom": 69, "magnetic_order": "none"}, "notes_on_the_results": {"notes": ["At Cu3, a coarser mesh of k-points changes the gradient by 5%.", "By Löwdin's projections, Cu1's d orbitals hold 9.82 electrons, and dxy + dx²−y² − (dxz + dyz)/2 − dz² is 0.00, with z along the axis of Vzz; Cu2's d orbitals hold 9.82 electrons, and dxy + dx²−y² − (dxz + dyz)/2 − dz² is 0.00, with z along the axis of Vzz; Cu3's d orbitals hold 9.76 electrons, and dxy + dx²−y² − (dxz + dyz)/2 − dz² is −0.01, with z along the axis of Vzz. These counts move charge from anions to cations, so they compare only between sites with like neighbours, and to about 0.03 electron. A positive imbalance makes Vzz more positive, but uneven p orbitals, which aren't counted, often outweigh it.", "At Ca, Zn1, Zn2 and Ga, a coarser mesh of k-points may change the gradient by up to a quarter, or by 0.04 × 10²¹ V/m² where it is small."]}, "run_times": {"this_property": ["r²SCAN single point with electric field gradients, 2 runs (10 atoms): 24 s (1,152 k-points) and 38 s (2,250 k-points) on 16 vCPUs (AMD EPYC).", "r²SCAN single point (10 atoms, 512 k-points): 41 s on 4 vCPUs (AMD EPYC).", "Together these used 19 vCPU-minutes."]}}